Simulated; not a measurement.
{"formula": "Na2PbMnBr6", "space_group": "R3", "property": "altermagnetism and spin splitting", "method": {"name": "r²SCAN+U+rVV10 (U = 1.7 eV on Mn)", "program": "dft", "known_error": "Its classing of a given order agreed with a second analysis for all 137 antiferromagnets in our tests, so it is as sure as the calculated order and structure."}, "notes": ["These values belong to the calculated collinear order, which may well not be the real one, and another order would have others.", "The values leave out spin–orbit coupling.", "The remaining notes are on the crystal's structure and ground state.", "In our tests on five chlorides and bromides, the gap in r²SCAN with a U was up to 1.5 eV too narrow.", "With spin–orbit coupling a gap in r²SCAN+U+rVV10 is usually too narrow, so it needn't be nearer the real one than the gap without.", "r²SCAN+U+rVV10 can choose the wrong magnetic order, or give one to a crystal that really has none."], "structure": {"cell": {"a": 7.235, "c": 19.61}, "sites": [["Na", "3a", 0, 0, 0], ["Na", "3a", 0, 0, 0.4922], ["Pb", "3a", 0, 0, 0.1925], ["Mn", "3a", 0, 0, 0.6876], ["Br", "9b", 0.0085, 0.3611, 0.4253], ["Br", "9b", 0.0362, 0.6625, 0.2663]], "relaxed_in": "r²SCAN+U+rVV10 (U = 1.7 eV on Mn)", "starting_structure": "a calculated one from the Alexandria database"}, "values": {"is_altermagnet": false, "largest_spin_moment_within_a_sphere_μB": 4.56}, "ground_state": {"method": "r²SCAN+U+rVV10", "program": "dft", "energy_above_hull_meV_per_atom": 39, "magnetic_order": "antiferromagnetic"}, "notes_on_the_results": {"notes": ["In the calculated order, spins are opposed in 2/3 of the Mn–Mn pairs at 7.23 Å and in 1/3 at 7.76 Å. The real crystal's pattern can be another.", "It isn't an altermagnet, since a translation takes one spin's atoms to the other's, which makes the two spins' bands the same at every k-point. None of the orders that were searched is one.", "The remaining notes are on the crystal's structure and ground state.", "The spins lie 7.2 Å or more apart and hardly couple, so they would be paramagnetic at all but the lowest temperatures."]}}